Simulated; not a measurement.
{"case": "S in place of As at the interface of Al(001) on GaAs(001), ending in As", "method": "The results below are calculated by density functional theory, and not measured. Each follows the name of its functional. The learned potential PET-MAD relaxed 54 starting structures. From its lowest and displacements of the best, r²SCAN in our DFT code (PAW, 500 eV, Gaussian smearing of 0.1 eV) relaxed 12 to 0.02 eV/Å on a shifted 3×3 k-mesh, and gave the listed sites' values on 5×5. The slab has a dipole correction. Its two ends are held, at the distance that PET-MAD's relaxation or else the clean cell gave, unless r²SCAN's stress across it was over 0.3 GPa and so reset that. HSE06, also in our DFT code, ran on the whole cell at r²SCAN's structures. Its value is its difference from r²SCAN on 3×3, added to r²SCAN's. Taking that on 2×2 instead moves the energies and shifts that are given by up to 0.04 eV. For 3 of HSE06's sites our DFT code warned that a state with a gap or unpaired electrons might lie lower, which wasn't pursued. Band edges are the bulk crystal's in the same functional, placed in the cell by the potential at its atoms. For the lower density, only each region's lowest site, and any undistorted rival of a distorted one, were relaxed again by r²SCAN in a wider cell, with spin where they had it and values on 3×3. The meshes leave a change of under about 0.03 eV between the densities unresolved. A site has spin only where a moment is given. Nothing has spin–orbit coupling.", "check_against_measurements": "Too few measurements were found to check this method on compounds: r²SCAN missed 5 measured shifts of the barrier, all but one by hydrogen at an unknown density, by 0.06 eV (root mean square), against 0.14 eV for guessing no change. At contacts on Si and Ge the same method failed its checks of both segregation energies and shifts. No measurement tested a segregation or partition energy at a contact on a compound, which site is lowest, the barriers themselves, or any value in HSE06 or at the lower density.", "numerical_checks": "In 24 cases at contacts, r²SCAN single points in VASP came within 0.08 eV of our DFT code's for one segregation energy each and any shift, and a finer k-mesh moved those by up to 0.04 eV. A longer search found no lower site for that energy but for a form of Se in Si that only a dense sheet can take. A slab thinner by a fifth moved four dopants' energies at one contact by up to 0.07 eV from the semiconductor's interior and 0.13 eV from the metal's.", "limits": "This is one ordered interface at 0 K, with one dopant atom in each cell. It has no steps, dislocations, vacancies, clusters or second phases, which can dominate a real sample, and nothing tests whether so much of the dopant would dissolve.", "interface": "Calculated figures here are r²SCAN's, unless another method is named. Al (fcc, space group Fm-3m, with a = 3.99 Å before straining) is laid with its (001) face on GaAs(001), and its [1 0 0] direction along the semiconductor's [1 1 0]. The semiconductor has r²SCAN's own lattice, and the contact is strained to fit it, by +0.4% both along that direction and across it. This orientation was picked because it fits a small cell, and needn't be the one in which a real film grows. The GaAs ends in a plane of 4 As. The next plane has 4 Al, and the one over it 8 Al. The bonds from the semiconductor to the contact, up to 1.2 times the sum of the covalent radii, are 8 As–Al of 2.50 Å. The slab has 29 Å of the semiconductor under 16 Å of the contact. The contact's far face is held on the strained crystal's sites, and is bare. Hydrogen closes 6 of the 8 bonds of the semiconductor's far face, and lone pairs fill the rest. The learned potential PET-MAD searched over where the contact begins and how the two lie, with single atoms of Al added or removed, and r²SCAN relaxed 10 of its lowest structures. The lowest of those was taken. Short anneals with that potential then found no lower arrangement of the same atoms. The search may have missed a lower structure, and kept only abrupt ones, so any mixing or further reaction of the two crystals is left out. The structure wasn't compared with a measured one.", "definitions": "The segregation energy is that of the cell with S on the lowest site found at the interface, less that with it on the lowest found in one side's interior, both in place of As. It is negative where the dopant prefers the interface, which reaches from about 3.8 Å under the boundary to 3.7 Å over it. The boundary is the height at which GaAs, below, meets Al. The energies in sites count from that lowest site at the interface. Every cell is neutral and has one dopant, so in an interior too the dopants form a sheet. Its carriers can pass to the other side, 1 to 2 nm away, so that reference isn't a bulk crystal's at a set Fermi level. The shift is the doped cell's barrier for electrons less the clean cell's, from the electrostatic potential at the deep atoms of each side, so that it includes any band bending in the first 1 to 2 nm. The barrier for holes changes by as much the other way. A barrier lies between the Fermi level and a band edge of bulk GaAs, and is negative where the Fermi level is in that band. It wasn't tried in place of Ga or Al or as an interstitial, where it may lie lower.", "warnings": ["Inside GaAs the dopant trades some charge with Al, which lowers that reference by an amount that depends on its depth and density.", "Some of these results are doubtful; see the notes after them."], "dopant_density_in_1e14_per_cm2": 1.56, "segregation_energy_eV": {"from the interior of GaAs": {"r2SCAN": -0.95, "HSE06": -1.01}}, "electron_barrier_shift_eV": {"r2SCAN": -0.33, "HSE06": -0.38}, "lowest_site_at_the_interface": {"relaxed_in": "r2SCAN", "place": "the first atomic layer of GaAs", "sort": "in place of As", "height_over_the_boundary_A": -0.9, "neighbours": "2 Ga at 2.45 Å and 2 Al at 2.56 Å", "replaces_atom": 75}, "barriers_eV": {"r2SCAN": {"clean": {"for electrons": 0.47, "for holes": 0.49}, "doped": {"for electrons": 0.14, "for holes": 0.82}}, "HSE06": {"clean": {"for electrons": 0.69, "for holes": 0.66}, "doped": {"for electrons": 0.31, "for holes": 1.04}}}, "at_a_lower_density_in_r2SCAN": {"dopant_density_in_1e14_per_cm2": 0.78, "segregation_energy_eV": {"from the interior of GaAs": null}, "electron_barrier_shift_eV": null, "neighbours_at_the_interface": "2 Ga at 2.46 Å and 2 Al at 2.51 Å"}, "sites": [{"relaxed_in": "r2SCAN", "place": "the interior of GaAs", "sort": "in place of As", "height_over_the_boundary_A": -14.9, "neighbours": "4 Ga at 2.48 Å", "replaces_atom": 38, "counts_as_the_interface": false, "energy_eV": {"r2SCAN": 0.95, "HSE06": 1.01}, "raises_the_upper_ends_levels_against_the_lowers_by_eV": {"r2SCAN": 1.03}}, {"relaxed_in": "r2SCAN", "place": "the seventh atomic layer of GaAs", "sort": "in place of As", "height_over_the_boundary_A": -9.3, "neighbours": "4 Ga at 2.47 to 2.50 Å", "replaces_atom": 42, "counts_as_the_interface": false, "energy_eV": {"r2SCAN": 0.77}, "raises_the_upper_ends_levels_against_the_lowers_by_eV": {"r2SCAN": 0.97}}, {"relaxed_in": "r2SCAN", "place": "the third atomic layer of GaAs", "sort": "in place of As", "height_over_the_boundary_A": -3.7, "neighbours": "4 Ga at 2.44 to 2.53 Å", "replaces_atom": 73, "counts_as_the_interface": true, "energy_eV": {"r2SCAN": 0.37, "HSE06": 0.36}, "electron_barrier_shift_eV": {"r2SCAN": -0.68, "HSE06": -0.78}}, {"relaxed_in": "r2SCAN", "place": "the first atomic layer of GaAs", "sort": "in place of As", "height_over_the_boundary_A": -0.9, "neighbours": "2 Ga at 2.45 Å and 2 Al at 2.56 Å", "replaces_atom": 75, "counts_as_the_interface": true, "energy_eV": {"r2SCAN": 0.0, "HSE06": 0.0}, "electron_barrier_shift_eV": {"r2SCAN": -0.33, "HSE06": -0.38}}], "change_in_an_electrons_potential_energy": {"about": "In r²SCAN, with the dopant on that lowest site: the median over the other atoms in slices of 4 Å, against the deep atoms of GaAs.", "height_over_the_boundary_A": [-29, -26, -22, -18, -14, -10, -6, -2, 2, 6, 10, 14, 17], "eV": [0.01, 0.0, 0.0, 0.0, 0.0, 0.0, -0.01, -0.01, 0.32, 0.33, 0.33, 0.33, 0.33]}, "why_null": ["For the lower density's energy from GaAs and the lower density's shift: the wider cell rearranged away from the dopant."], "structures": {"about": "Cartesian positions in Å, both relaxed in r²SCAN. The doped one has the lowest site at the interface, and began from PET-MAD's relaxed structure. Atoms count from 1.", "cell": [[8.0141, 0.0, 0.0], [0.0, 8.0141, 0.0], [0.0, 0.0, 59.9355]], "boundary_z": 36.67, "held_atoms": [1, 2, 8, 9, 15, 16, 22, 23, 29, 30, 31, 32, 33, 34, 122, 123, 127, 128, 132, 133, 137, 138, 142, 143, 147, 148, 152, 153, 157, 158], "clean": ["As 3.995 6.069 7.632", "Ga 6.172 2.026 9.239", "As 5.999 4.025 10.653", "Ga 8.002 7.999 12.073", "As 8.002 2.008 13.477", "Ga 2.000 6.017 14.912", "As 1.991 0.006 16.332", "As 3.995 1.874 8.020", "Ga 5.825 6.033 9.238", "As 5.998 0.018 10.654", "Ga 8.002 4.032 12.074", "As 8.002 6.016 13.508", "Ga 1.982 2.010 14.912", "As 1.991 4.013 16.332", "As 8.002 5.881 8.020", "Ga 1.818 2.026 9.239", "As 1.991 4.025 10.653", "Ga 3.995 0.025 12.075", "As 3.995 2.009 13.508", "Ga 5.989 6.017 14.912", "As 5.998 0.006 16.332", "As 8.002 2.061 7.632", "Ga 2.165 6.033 9.238", "As 1.992 0.018 10.654", "Ga 3.995 3.992 12.073", "As 3.995 6.015 13.478", "Ga 6.007 2.010 14.912", "As 5.998 4.013 16.332", "H 3.995 4.561 7.507", "H 3.995 0.508 7.383", "H 3.995 2.656 6.738", "H 8.002 6.661 6.736", "H 8.002 4.514 7.386", "H 8.002 0.553 7.507", "Ga 3.995 4.011 17.752", "As 3.994 6.016 19.169", "Ga 5.999 2.009 20.591", "As 5.998 4.013 22.011", "Ga 8.001 0.006 23.431", "As 8.001 2.009 24.850", "Ga 1.991 6.016 26.270", "As 1.990 0.006 27.690", "Ga 3.994 4.013 29.109", "Ga 3.995 0.008 17.752", "As 3.994 2.010 19.173", "Ga 5.997 6.017 20.591", "As 5.998 0.006 22.011", "Ga 8.001 4.013 23.431", "As 8.001 6.016 24.851", "Ga 1.990 2.009 26.270", "As 1.990 4.013 27.690", "Ga 3.994 0.006 29.109", "Ga 8.002 4.015 17.752", "As 8.001 6.017 19.173", "Ga 1.990 2.009 20.591", "As 1.991 4.013 22.011", "Ga 3.994 0.006 23.431", "As 3.994 2.009 24.851", "Ga 5.997 6.016 26.270", "As 5.997 0.006 27.690", "Ga 8.001 4.013 29.109", "Ga 8.002 0.004 17.751", "As 8.001 2.009 19.169", "Ga 1.992 6.017 20.591", "As 1.991 0.006 22.011", "Ga 3.994 4.013 23.431", "As 3.994 6.016 24.850", "Ga 5.998 2.009 26.270", "As 5.997 4.013 27.690", "Ga 8.001 0.006 29.109", "As 3.994 6.016 30.529", "Ga 5.997 2.009 31.949", "As 5.997 4.013 33.367", "Ga 8.000 0.005 34.785", "As 8.000 2.009 36.229", "Al 8.000 2.008 39.719", "Al 5.996 2.008 41.688", "Al 3.992 2.008 43.613", "Al 3.993 6.015 39.719", "Al 3.992 0.005 41.652", "Al 1.989 0.005 43.620", "Al 1.989 2.009 37.740", "As 3.994 2.009 30.529", "Ga 5.997 6.016 31.949", "As 5.997 0.006 33.367", "Ga 8.000 4.012 34.785", "As 8.000 6.016 36.229", "Al 5.996 0.005 39.626", "Al 5.996 6.015 41.688", "Al 3.992 6.015 43.613", "Al 5.996 4.012 39.626", "Al 3.992 4.012 41.652", "Al 1.989 4.012 43.620", "Al 1.989 6.016 37.740", "As 8.001 6.016 30.529", "Ga 1.990 2.009 31.949", "As 1.990 4.013 33.367", "Ga 3.993 0.005 34.785", "As 3.993 2.009 36.229", "Al 3.993 2.008 39.719", "Al 1.989 2.008 41.688", "Al 7.999 2.008 43.613", "Al 1.989 0.005 39.626", "Al 7.999 0.005 41.652", "Al 5.996 0.005 43.620", "Al 5.997 2.009 37.740", "As 8.001 2.009 30.529", "Ga 1.990 6.016 31.949", "As 1.990 0.006 33.367", "Ga 3.993 4.012 34.785", "As 3.993 6.016 36.229", "Al 1.989 4.012 39.626", "Al 1.989 6.015 41.688", "Al 7.999 6.015 43.613", "Al 8.000 6.015 39.719", "Al 7.999 4.012 41.652", "Al 5.996 4.012 43.620", "Al 5.996 6.016 37.740", "Al 5.996 2.008 45.585", "Al 3.992 2.008 47.532", "Al 1.988 2.008 49.483", "Al 7.998 2.008 51.447", "Al 6.001 2.008 53.435", "Al 3.992 0.005 45.579", "Al 1.988 0.005 47.539", "Al 7.999 0.005 49.479", "Al 5.995 0.004 51.447", "Al 3.997 0.004 53.435", "Al 5.996 6.015 45.585", "Al 3.992 6.015 47.532", "Al 1.988 6.015 49.483", "Al 7.998 6.015 51.447", "Al 6.001 6.015 53.435", "Al 3.992 4.012 45.579", "Al 1.988 4.012 47.539", "Al 7.999 4.012 49.479", "Al 5.995 4.011 51.447", "Al 3.997 4.011 53.435", "Al 1.988 2.008 45.585", "Al 7.999 2.008 47.532", "Al 5.995 2.008 49.483", "Al 3.991 2.008 51.447", "Al 1.994 2.008 53.435", "Al 7.999 0.005 45.579", "Al 5.995 0.005 47.539", "Al 3.991 0.005 49.479", "Al 1.988 0.004 51.447", "Al 8.004 0.004 53.435", "Al 1.988 6.015 45.585", "Al 7.999 6.015 47.532", "Al 5.995 6.015 49.483", "Al 3.991 6.015 51.447", "Al 1.994 6.015 53.435", "Al 7.999 4.012 45.579", "Al 5.995 4.012 47.539", "Al 3.991 4.012 49.479", "Al 1.988 4.011 51.447", "Al 8.004 4.011 53.435"], "doped": ["As 3.995 6.069 7.694", "Ga 6.172 2.026 9.301", "As 5.998 4.025 10.713", "Ga 8.002 7.999 12.130", "As 8.002 2.008 13.532", "Ga 2.000 6.017 14.964", "As 1.992 0.006 16.381", "As 3.995 1.874 8.082", "Ga 5.825 6.033 9.300", "As 5.998 0.018 10.713", "Ga 8.002 4.032 12.131", "As 8.002 6.016 13.563", "Ga 1.982 2.010 14.964", "As 1.991 4.013 16.381", "As 8.002 5.881 8.082", "Ga 1.818 2.026 9.301", "As 1.991 4.025 10.713", "Ga 3.995 0.025 12.131", "As 3.995 2.009 13.563", "Ga 5.989 6.017 14.964", "As 5.998 0.006 16.381", "As 8.002 2.061 7.695", "Ga 2.165 6.033 9.301", "As 1.991 0.018 10.713", "Ga 3.995 3.992 12.130", "As 3.995 6.015 13.532", "Ga 6.007 2.010 14.964", "As 5.998 4.013 16.381", "H 3.995 4.561 7.569", "H 3.995 0.508 7.445", "H 3.995 2.656 6.800", "H 8.002 6.661 6.798", "H 8.002 4.514 7.448", "H 8.002 0.553 7.569", "Ga 3.995 4.011 17.798", "As 3.995 6.017 19.214", "Ga 5.999 2.010 20.631", "As 5.999 4.012 22.049", "Ga 8.001 0.007 23.467", "As 8.001 2.009 24.888", "Ga 1.992 6.016 26.297", "As 1.993 0.002 27.718", "Ga 3.994 4.019 29.140", "Ga 3.995 0.008 17.798", "As 3.995 2.010 19.217", "Ga 5.997 6.017 20.633", "As 5.998 0.007 22.049", "Ga 8.001 4.012 23.468", "As 8.001 6.017 24.883", "Ga 1.993 2.009 26.304", "As 1.993 4.016 27.718", "Ga 3.994 -0.001 29.140", "Ga 8.002 4.016 17.798", "As 8.002 6.017 19.217", "Ga 1.990 2.010 20.631", "As 1.990 4.012 22.049", "Ga 3.994 0.007 23.465", "As 3.994 2.010 24.884", "Ga 5.997 6.016 26.298", "As 5.996 0.002 27.718", "Ga 8.001 4.017 29.131", "Ga 8.002 0.003 17.797", "As 8.002 2.009 19.212", "Ga 1.992 6.017 20.633", "As 1.990 0.007 22.049", "Ga 3.994 4.012 23.465", "As 3.994 6.017 24.880", "Ga 5.996 2.009 26.305", "As 5.996 4.017 27.718", "Ga 8.002 0.002 29.131", "As 3.993 6.016 30.573", "Ga 6.001 2.010 31.955", "As 5.987 3.996 33.386", "Ga 8.001 -0.032 34.768", "S 7.999 2.008 36.132", "Al 8.000 2.008 39.704", "Al 5.991 2.008 41.672", "Al 3.992 2.008 43.614", "Al 3.993 6.015 39.737", "Al 3.992 0.006 41.656", "Al 1.989 0.006 43.614", "Al 1.951 2.010 37.766", "As 3.994 2.009 30.546", "Ga 6.008 6.017 31.985", "As 5.986 0.023 33.386", "Ga 8.001 4.050 34.771", "As 8.000 6.017 36.268", "Al 5.991 0.006 39.604", "Al 5.997 6.016 41.684", "Al 3.992 6.015 43.615", "Al 5.991 4.011 39.604", "Al 3.992 4.011 41.656", "Al 1.989 4.011 43.613", "Al 2.009 6.015 37.771", "As 8.001 6.016 30.553", "Ga 1.986 2.010 31.955", "As 2.000 3.996 33.387", "Ga 3.994 0.008 34.828", "As 3.992 2.010 36.253", "Al 3.992 2.008 39.727", "Al 1.993 2.008 41.673", "Al 7.999 2.008 43.594", "Al 1.994 0.006 39.603", "Al 7.999 0.007 41.631", "Al 5.995 0.006 43.614", "Al 6.033 2.008 37.766", "As 8.001 2.009 30.538", "Ga 1.979 6.017 31.986", "As 2.002 0.023 33.386", "Ga 3.994 4.010 34.825", "As 3.993 6.015 36.234", "Al 1.994 4.011 39.604", "Al 1.987 6.016 41.684", "Al 7.999 6.015 43.602", "Al 8.000 6.016 39.722", "Al 7.999 4.010 41.630", "Al 5.995 4.011 43.613", "Al 5.976 6.015 37.771", "Al 5.992 2.009 45.582", "Al 3.992 2.008 47.534", "Al 1.988 2.008 49.480", "Al 7.998 2.008 51.447", "Al 6.001 2.008 53.436", "Al 3.992 0.006 45.581", "Al 1.989 0.006 47.538", "Al 7.999 0.005 49.480", "Al 5.995 0.005 51.447", "Al 3.997 0.005 53.436", "Al 5.996 6.015 45.585", "Al 3.992 6.015 47.532", "Al 1.988 6.015 49.481", "Al 7.998 6.015 51.447", "Al 6.001 6.015 53.436", "Al 3.992 4.010 45.581", "Al 1.989 4.011 47.538", "Al 7.999 4.011 49.480", "Al 5.995 4.012 51.447", "Al 3.997 4.012 53.436", "Al 1.991 2.008 45.582", "Al 7.999 2.008 47.528", "Al 5.995 2.008 49.480", "Al 3.991 2.008 51.447", "Al 1.994 2.008 53.436", "Al 7.999 0.004 45.570", "Al 5.994 0.006 47.538", "Al 3.992 0.006 49.482", "Al 1.988 0.005 51.447", "Al 8.004 0.005 53.436", "Al 1.987 6.015 45.585", "Al 7.999 6.015 47.530", "Al 5.995 6.015 49.481", "Al 3.991 6.015 51.447", "Al 1.994 6.015 53.436", "Al 7.999 4.013 45.570", "Al 5.994 4.011 47.538", "Al 3.992 4.011 49.482", "Al 1.988 4.012 51.447", "Al 8.004 4.012 53.436"]}, "notes_on_the_results": {"warnings": ["On some of the other sites r²SCAN's Fermi level reaches a band edge, which limits their shifts.", "In r²SCAN a site about halfway to the interior of GaAs differs from the like site there by −0.18 eV, so that reference depends on its depth or its neighbours."]}, "run_times": ["r²SCAN relaxation in our DFT code, 14 runs (158 atoms): 262 to 859 s each on 16 vCPUs (AMD EPYC).", "search of the dopant's sites with the learned potential PET-MAD (158 atoms): 241 s on 16 vCPUs (AMD EPYC).", "r²SCAN single point in our DFT code, 16 runs (158 atoms): 83 to 674 s each on 16 vCPUs (AMD EPYC).", "HSE06 single point in our DFT code, 4 runs (158 atoms): 306 to 672 s each on 60 vCPUs (Intel Xeon).", "HSE06 single point in our DFT code, 4 runs (158 atoms): 121 to 180 s each on 32 vCPUs (AMD EPYC).", "r²SCAN relaxation in our DFT code, 6 runs (316 atoms): 408 to 649 s each on 32 vCPUs (AMD EPYC).", "r²SCAN single point in our DFT code, 3 runs (316 atoms): 181 to 443 s each on 32 vCPUs (AMD EPYC).", "r²SCAN band edges of a bulk crystal in our DFT code, 2 runs (2 atoms): 5 to 7 s each on 16 vCPUs (AMD EPYC).", "HSE06 band edges of a bulk crystal in our DFT code (2 atoms): 8 s on 16 vCPUs (AMD EPYC)."]}